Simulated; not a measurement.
{"case": "Sb in place of Ge at the interface of GaAs on Ge(110)", "method": "The results below are calculated by density functional theory, and not measured. Each follows the name of its functional. The learned potential PET-MAD relaxed 122 starting structures. From its lowest and displacements of the best, r²SCAN in our DFT code (PAW, 500 eV, Gaussian smearing of 0.1 eV) relaxed 14 to 0.02 eV/Å on a shifted 3×2 k-mesh, and gave the listed sites' values on 8×6. The cell keeps the clean superlattice's size. HSE06, also in our DFT code, ran on the whole cell at r²SCAN's structures. Its value is its difference from r²SCAN on 3×2, added to r²SCAN's. Taking that on 2×2 instead moves the energies and shifts that are given by up to 0.01 eV. Band edges are the bulk crystal's in the same functional, placed in the cell by the potential at its atoms. A site has spin only where a moment is given. Nothing has spin–orbit coupling.", "check_against_measurements": "Eight partition energies, of B, P and As between Si or Ge and SiGe and of Be and Zn at junctions on GaAs and InP, were compared with values worked out from measured concentrations, after scaling to the measured alloy where that differed. r²SCAN had the preferred side right in all eight and missed them by 0.05 eV (root mean square), and HSE06 by 0.07 eV, against 0.12 eV for guessing no preference. Arsenic was tested only against Ge, and the values on Si are means over two ordered alloys, of which that with 25% Ge gave P no preference. No measurement tested the segregation energies to the interface itself, the shifts, the offsets, any interstitial, any other dopant or host, or any other sort of junction.", "numerical_checks": "In 13 cases at such junctions, r²SCAN single points in VASP came within 0.02 eV of our DFT code's for one segregation energy each and any shift, and a finer k-mesh moved those by up to 0.02 eV. A longer search found no lower site for that energy. In eight more, with Li, Na, Cu, Br, Tl, Pb, Sc and Cd, r²SCAN in VASP came within 0.03 eV.", "limits": "This is one ordered interface at 0 K, with one dopant atom in each cell. It has no steps, dislocations, vacancies, clusters or second phases, which can dominate a real sample, and nothing tests whether so much of the dopant would dissolve.", "interface": "Calculated figures here are r²SCAN's, unless another method is named. The cell is a coherent (110) superlattice of 28 Å of Ge and 28 Å of GaAs, in the diamond and zinc-blende structures, at r²SCAN's lattice constant of Ge (a = 5.676 Å). The GaAs is stretched by 0.2% in the plane. Each interface has as many Ge–Ga as Ge–As bonds, and so is neutral. The atoms and the period were relaxed in r²SCAN from the ideal lattice's sites. No intermixed or stepped interface was tried, and there are no dislocations.", "definitions": "The segregation energy is that of the cell with Sb on the lowest site found at the interface, less that with it on the lowest found in one side's interior, both in place of Ge. It is negative where the dopant prefers the interface, which reaches from about 4.0 Å under the boundary to 4.0 Å over it. The boundary is the height at which Ge, below, meets GaAs. The energies in sites count from that lowest site at the interface. Every cell is neutral and has one dopant, so in an interior too the dopants form a sheet. Its carriers can pass to the other side, 1 to 2 nm away, so that reference isn't a bulk crystal's at a set Fermi level. The shift is the rise that the dopant gives to the bands of GaAs against those of Ge, from the electrostatic potential at each side's deep atoms, followed along its slope to the boundary. Only one of the cell's two interfaces is doped. An offset is the edge of GaAs less that of Ge. Sb was also tried as an interstitial, with DFT only where the potential put that near the lowest. Sites that replace different atoms are compared at the chemical potentials that the crystals Ge and GaAs set. It wasn't tried in place of As or Ga, where it may lie lower.", "warnings": ["There is no value at a lower density, so how far the results are from a lone dopant's is untested."], "dopant_density_in_1e14_per_cm2": 1.46, "segregation_energy_eV": {"from the interior of Ge": {"r2SCAN": -0.04, "HSE06": -0.04}}, "band_offset_shift_eV": {"r2SCAN": null, "HSE06": null}, "lowest_site_at_the_interface": {"relaxed_in": "r2SCAN", "place": "the first atomic layer of Ge", "sort": "in place of Ge", "height_over_the_boundary_A": -1.0, "neighbours": "3 Ge at 2.63 to 2.64 Å and 1 Ga at 2.64 Å", "replaces_atom": 79}, "band_offsets_eV": {"r2SCAN": {"clean": {"valence": -0.52, "conduction": 0.06}}, "HSE06": {"clean": {"valence": -0.56, "conduction": 0.02}}}, "sites": [{"relaxed_in": "r2SCAN", "place": "the interior of Ge", "sort": "in place of Ge", "height_over_the_boundary_A": -15.0, "neighbours": "4 Ge at 2.64 Å", "replaces_atom": 37, "counts_as_the_interface": false, "energy_eV": {"r2SCAN": 0.04, "HSE06": 0.04}}, {"relaxed_in": "r2SCAN", "place": "the fourth atomic layer of Ge", "sort": "in place of Ge", "height_over_the_boundary_A": -7.0, "neighbours": "4 Ge at 2.64 to 2.65 Å", "replaces_atom": 61, "counts_as_the_interface": false, "energy_eV": {"r2SCAN": 0.05}}, {"relaxed_in": "r2SCAN", "place": "the second atomic layer of Ge", "sort": "in place of Ge", "height_over_the_boundary_A": -3.0, "neighbours": "4 Ge at 2.63 to 2.64 Å", "replaces_atom": 73, "counts_as_the_interface": true, "energy_eV": {"r2SCAN": 0.08}, "band_offset_shift_eV": {"r2SCAN": null}}, {"relaxed_in": "r2SCAN", "place": "the second atomic layer of Ge", "sort": "in place of Ge", "height_over_the_boundary_A": -3.0, "neighbours": "4 Ge at 2.64 to 2.66 Å", "replaces_atom": 76, "counts_as_the_interface": true, "energy_eV": {"r2SCAN": 0.07, "HSE06": 0.08}, "band_offset_shift_eV": {"r2SCAN": null, "HSE06": null}}, {"relaxed_in": "r2SCAN", "place": "the first atomic layer of Ge", "sort": "in place of Ge", "height_over_the_boundary_A": -1.0, "neighbours": "3 Ge at 2.64 to 2.67 Å and 1 As at 2.68 Å", "replaces_atom": 82, "counts_as_the_interface": true, "energy_eV": {"r2SCAN": 0.17}, "band_offset_shift_eV": {"r2SCAN": null}}, {"relaxed_in": "r2SCAN", "place": "the first atomic layer of Ge", "sort": "in place of Ge", "height_over_the_boundary_A": -1.0, "neighbours": "3 Ge at 2.63 to 2.64 Å and 1 Ga at 2.64 Å", "replaces_atom": 79, "counts_as_the_interface": true, "energy_eV": {"r2SCAN": 0.0, "HSE06": 0.0}, "band_offset_shift_eV": {"r2SCAN": null, "HSE06": null}}], "change_in_an_electrons_potential_energy": {"about": "In r²SCAN, with the dopant on that lowest site: the median over the other atoms in slices of 4 Å, against the deep atoms of Ge.", "height_over_the_boundary_A": [-26, -22, -18, -14, -10, -6, -2, 2, 6, 10, 14, 18, 22, 26], "eV": [0.05, 0.06, 0.05, 0.02, -0.04, -0.17, -0.36, -0.35, -0.23, -0.15, -0.09, -0.04, -0.01, 0.03]}, "why_null": ["For r²SCAN's shift, HSE06's shift and a shift in sites: the doped cell has a partly filled band or bent bands, so that the shift depends on where it's read."], "structures": {"about": "Cartesian positions in Å, both relaxed in r²SCAN. The doped one has the lowest site at the interface, and began from PET-MAD's relaxed structure. Atoms count from 1.", "cell": [[6.9517, 0.0, 0.0], [0.0, 9.8311, 0.0], [0.0, 0.0, 56.123]], "boundary_z": 27.78, "clean": ["Ge 0.019 -0.013 0.738", "Ge 2.336 3.264 0.738", "Ge 4.653 6.541 0.738", "Ge 4.656 8.997 0.683", "Ge 0.021 2.443 0.683", "Ge 2.338 5.720 0.683", "Ge 1.227 8.964 2.706", "Ge 3.544 2.410 2.706", "Ge 5.861 5.687 2.706", "Ge 3.544 -0.049 2.719", "Ge 5.862 3.228 2.719", "Ge 1.227 6.505 2.719", "Ge 4.695 8.970 4.725", "Ge 0.060 2.416 4.725", "Ge 2.377 5.693 4.725", "Ge 0.061 -0.043 4.710", "Ge 2.378 3.234 4.710", "Ge 4.695 6.511 4.710", "Ge 3.538 -0.044 6.728", "Ge 5.855 3.233 6.728", "Ge 1.221 6.511 6.728", "Ge 1.220 8.970 6.718", "Ge 3.537 2.415 6.718", "Ge 5.854 5.692 6.718", "Ge 0.062 -0.043 8.726", "Ge 2.379 3.234 8.726", "Ge 4.696 6.511 8.726", "Ge 4.695 8.970 8.732", "Ge 0.061 2.416 8.732", "Ge 2.378 5.693 8.733", "Ge 1.219 8.970 10.732", "Ge 3.537 2.416 10.732", "Ge 5.854 5.693 10.732", "Ge 3.538 -0.043 10.737", "Ge 5.855 3.234 10.737", "Ge 1.220 6.511 10.737", "Ge 4.695 8.970 12.743", "Ge 0.060 2.416 12.743", "Ge 2.378 5.693 12.743", "Ge 0.061 -0.044 12.738", "Ge 2.379 3.234 12.738", "Ge 4.696 6.511 12.738", "Ge 3.537 -0.043 14.748", "Ge 5.854 3.234 14.748", "Ge 1.220 6.511 14.748", "Ge 1.219 8.970 14.744", "Ge 3.536 2.416 14.744", "Ge 5.853 5.693 14.744", "Ge 0.061 -0.043 16.750", "Ge 2.378 3.234 16.750", "Ge 4.696 6.511 16.750", "Ge 4.695 8.970 16.755", "Ge 0.060 2.416 16.755", "Ge 2.377 5.693 16.755", "Ge 1.218 8.970 18.755", "Ge 3.536 2.416 18.755", "Ge 5.853 5.693 18.755", "Ge 3.537 -0.043 18.761", "Ge 5.854 3.234 18.761", "Ge 1.219 6.511 18.761", "Ge 4.695 8.970 20.769", "Ge 0.060 2.416 20.769", "Ge 2.377 5.693 20.769", "Ge 0.061 -0.043 20.759", "Ge 2.378 3.234 20.759", "Ge 4.696 6.511 20.759", "Ge 3.536 -0.043 22.777", "Ge 5.853 3.234 22.777", "Ge 1.218 6.511 22.777", "Ge 1.218 8.970 22.762", "Ge 3.535 2.416 22.762", "Ge 5.852 5.694 22.762", "Ge 0.068 -0.048 24.769", "Ge 2.385 3.229 24.769", "Ge 4.702 6.506 24.769", "Ge 4.702 8.964 24.782", "Ge 0.067 2.410 24.782", "Ge 2.384 5.687 24.782", "Ge 1.179 8.997 26.805", "Ge 3.496 2.443 26.805", "Ge 5.813 5.721 26.805", "Ge 3.494 -0.013 26.750", "Ge 5.811 3.264 26.750", "Ge 1.176 6.541 26.750", "As 4.599 9.035 28.805", "As -0.036 2.481 28.805", "As 2.282 5.759 28.805", "Ga -0.019 0.012 28.759", "Ga 2.298 3.289 28.759", "Ga 4.615 6.566 28.759", "Ga 3.405 0.049 30.794", "Ga 5.722 3.326 30.794", "Ga 1.087 6.603 30.794", "As 1.091 9.059 30.805", "As 3.408 2.505 30.805", "As 5.725 5.782 30.805", "Ga -0.062 0.042 32.807", "Ga 2.255 3.319 32.807", "Ga 4.572 6.596 32.807", "As 4.573 9.054 32.792", "As -0.061 2.500 32.792", "As 2.256 5.777 32.792", "As 1.098 9.054 34.805", "As 3.415 2.500 34.805", "As 5.732 5.777 34.805", "Ga 3.414 0.042 34.797", "Ga 5.731 3.319 34.797", "Ga 1.097 6.596 34.797", "As 4.574 9.053 36.799", "As -0.061 2.499 36.799", "As 2.257 5.776 36.800", "Ga -0.061 0.042 36.806", "Ga 2.256 3.319 36.806", "Ga 4.573 6.596 36.806", "Ga 3.414 0.042 38.802", "Ga 5.732 3.319 38.802", "Ga 1.097 6.596 38.802", "As 1.098 9.053 38.806", "As 3.416 2.499 38.806", "As 5.733 5.776 38.806", "Ga -0.061 0.042 40.807", "Ga 2.256 3.319 40.807", "Ga 4.573 6.596 40.807", "As 4.574 9.053 40.804", "As -0.060 2.499 40.804", "As 2.257 5.776 40.804", "As 1.098 9.053 42.808", "As 3.416 2.499 42.808", "As 5.733 5.776 42.808", "Ga 3.415 0.042 42.805", "Ga 5.732 3.319 42.805", "Ga 1.097 6.596 42.805", "As 4.574 9.053 44.806", "As -0.060 2.499 44.806", "As 2.257 5.776 44.806", "Ga -0.061 0.042 44.810", "Ga 2.256 3.319 44.810", "Ga 4.573 6.596 44.810", "Ga 3.414 0.042 46.806", "Ga 5.732 3.319 46.806", "Ga 1.097 6.596 46.806", "As 1.098 9.054 46.812", "As 3.415 2.500 46.812", "As 5.733 5.777 46.812", "Ga -0.062 0.042 48.815", "Ga 2.255 3.319 48.815", "Ga 4.573 6.596 48.815", "As 4.574 9.054 48.806", "As -0.061 2.500 48.806", "As 2.257 5.777 48.806", "As 1.098 9.054 50.819", "As 3.415 2.500 50.820", "As 5.732 5.777 50.820", "Ga 3.414 0.043 50.805", "Ga 5.731 3.320 50.805", "Ga 1.097 6.597 50.805", "As 4.567 9.059 52.807", "As -0.068 2.505 52.807", "As 2.250 5.782 52.807", "Ga -0.071 0.049 52.818", "Ga 2.246 3.326 52.818", "Ga 4.564 6.603 52.818", "Ga 3.457 0.012 54.852", "Ga 5.774 3.289 54.852", "Ga 1.140 6.566 54.852", "As 1.124 9.036 54.806", "As 3.441 2.481 54.806", "As 5.758 5.758 54.806"], "doped": ["Ge 0.019 -0.009 0.751", "Ge 2.337 3.268 0.751", "Ge 4.654 6.545 0.751", "Ge 4.658 9.000 0.695", "Ge 0.023 2.446 0.695", "Ge 2.340 5.723 0.695", "Ge 1.230 8.967 2.715", "Ge 3.547 2.413 2.715", "Ge 5.865 5.690 2.715", "Ge 3.547 -0.045 2.728", "Ge 5.864 3.232 2.728", "Ge 1.230 6.509 2.728", "Ge 4.700 8.973 4.730", "Ge 0.066 2.419 4.731", "Ge 2.383 5.696 4.730", "Ge 0.065 -0.039 4.716", "Ge 2.383 3.238 4.717", "Ge 4.700 6.515 4.717", "Ge 3.544 -0.040 6.730", "Ge 5.862 3.237 6.731", "Ge 1.227 6.514 6.731", "Ge 1.227 8.972 6.719", "Ge 3.544 2.418 6.721", "Ge 5.862 5.695 6.721", "Ge 0.070 -0.040 8.723", "Ge 2.388 3.237 8.725", "Ge 4.705 6.514 8.725", "Ge 4.705 8.972 8.729", "Ge 0.071 2.418 8.731", "Ge 2.388 5.695 8.731", "Ge 1.232 8.972 10.725", "Ge 3.549 2.418 10.728", "Ge 5.866 5.695 10.728", "Ge 3.549 -0.040 10.731", "Ge 5.866 3.237 10.733", "Ge 1.231 6.514 10.733", "Ge 4.710 8.972 12.731", "Ge 0.075 2.418 12.735", "Ge 2.392 5.694 12.734", "Ge 0.075 -0.040 12.727", "Ge 2.392 3.236 12.732", "Ge 4.709 6.514 12.731", "Ge 3.554 -0.040 14.734", "Ge 5.870 3.237 14.738", "Ge 1.236 6.514 14.737", "Ge 1.237 8.971 14.727", "Ge 3.554 2.417 14.734", "Ge 5.870 5.695 14.733", "Ge 0.079 -0.041 16.727", "Ge 2.396 3.236 16.737", "Ge 4.713 6.514 16.737", "Ge 4.715 8.971 16.735", "Ge 0.079 2.417 16.740", "Ge 2.396 5.694 16.739", "Ge 1.243 8.971 18.723", "Ge 3.557 2.418 18.740", "Ge 5.874 5.694 18.739", "Ge 3.558 -0.038 18.736", "Ge 5.874 3.237 18.744", "Ge 1.238 6.514 18.742", "Ge 4.721 8.967 20.736", "Ge 0.082 2.416 20.748", "Ge 2.399 5.692 20.746", "Ge 0.080 -0.040 20.716", "Ge 2.397 3.235 20.743", "Ge 4.713 6.514 20.740", "Ge 3.559 -0.038 22.734", "Ge 5.868 3.246 22.748", "Ge 1.237 6.507 22.752", "Ge 1.255 8.961 22.699", "Ge 3.557 2.417 22.745", "Ge 5.869 5.701 22.742", "Ge 0.024 0.010 24.617", "Ge 2.409 3.214 24.756", "Ge 4.732 6.493 24.762", "Ge 4.711 8.943 24.733", "Ge 0.075 2.454 24.767", "Ge 2.423 5.666 24.741", "Sb 1.165 9.000 26.829", "Ge 3.490 2.481 26.827", "Ge 5.787 5.704 26.824", "Ge 3.653 0.040 26.755", "Ge 5.809 3.255 26.759", "Ge 1.190 6.364 26.758", "As 4.571 9.022 28.877", "As -0.051 2.521 28.850", "As 2.287 5.742 28.864", "Ga -0.109 0.079 28.950", "Ga 2.302 3.274 28.808", "Ga 4.619 6.552 28.793", "Ga 3.381 0.058 30.863", "Ga 5.704 3.337 30.853", "Ga 1.066 6.592 30.843", "As 1.077 9.051 30.891", "As 3.394 2.505 30.858", "As 5.703 5.788 30.853", "Ga -0.090 0.048 32.881", "Ga 2.235 3.322 32.859", "Ga 4.550 6.601 32.857", "As 4.550 9.056 32.852", "As -0.080 2.503 32.844", "As 2.236 5.779 32.842", "As 1.077 9.056 34.866", "As 3.396 2.504 34.854", "As 5.711 5.780 34.851", "Ga 3.391 0.048 34.855", "Ga 5.711 3.324 34.849", "Ga 1.075 6.599 34.848", "As 4.554 9.057 36.850", "As -0.079 2.504 36.846", "As 2.237 5.780 36.845", "Ga -0.083 0.047 36.862", "Ga 2.236 3.324 36.854", "Ga 4.553 6.601 36.852", "Ga 3.395 0.047 38.851", "Ga 5.713 3.325 38.848", "Ga 1.079 6.601 38.848", "As 1.080 9.058 38.853", "As 3.398 2.504 38.849", "As 5.715 5.781 38.848", "Ga -0.078 0.048 40.852", "Ga 2.239 3.325 40.849", "Ga 4.556 6.602 40.849", "As 4.558 9.058 40.846", "As -0.076 2.504 40.844", "As 2.241 5.781 40.844", "As 1.085 9.058 42.847", "As 3.402 2.504 42.845", "As 5.719 5.781 42.844", "Ga 3.400 0.048 42.846", "Ga 5.717 3.325 42.844", "Ga 1.083 6.602 42.844", "As 4.563 9.058 44.840", "As -0.072 2.504 44.839", "As 2.245 5.781 44.839", "Ga -0.074 0.048 44.847", "Ga 2.243 3.325 44.846", "Ga 4.561 6.602 44.845", "Ga 3.404 0.048 46.839", "Ga 5.721 3.325 46.838", "Ga 1.087 6.602 46.838", "As 1.089 9.058 46.843", "As 3.406 2.504 46.842", "As 5.723 5.781 46.842", "Ga -0.070 0.048 48.844", "Ga 2.247 3.325 48.844", "Ga 4.565 6.602 48.844", "As 4.567 9.058 48.833", "As -0.068 2.504 48.833", "As 2.250 5.781 48.832", "As 1.093 9.058 50.842", "As 3.410 2.504 50.842", "As 5.728 5.781 50.842", "Ga 3.408 0.047 50.830", "Ga 5.725 3.324 50.830", "Ga 1.091 6.601 50.830", "As 4.565 9.062 52.826", "As -0.070 2.508 52.826", "As 2.247 5.785 52.826", "Ga -0.074 0.053 52.839", "Ga 2.243 3.330 52.839", "Ga 4.560 6.607 52.839", "Ga 3.456 0.016 54.869", "Ga 5.773 3.293 54.870", "Ga 1.138 6.570 54.870", "As 1.124 9.039 54.821", "As 3.441 2.485 54.821", "As 5.758 5.762 54.821"]}, "run_times": ["r²SCAN relaxation in our DFT code, 15 runs (168 atoms): 237 to 613 s each on 16 vCPUs (AMD EPYC).", "search of the dopant's sites with the learned potential PET-MAD (168 atoms): 436 s on 16 vCPUs (AMD EPYC).", "r²SCAN single point in our DFT code, 14 runs (168 atoms): 106 to 640 s each on 16 vCPUs (AMD EPYC).", "r²SCAN single point in our DFT code, 7 runs (168 atoms): 612 to 736 s each on 32 vCPUs (AMD EPYC).", "HSE06 single point in our DFT code, 4 runs (168 atoms): 177 to 283 s each on 60 vCPUs (AMD EPYC, Intel Xeon).", "HSE06 single point in our DFT code, 4 runs (168 atoms): 191 to 301 s each on 32 vCPUs (AMD EPYC).", "r²SCAN band edges of a bulk crystal in our DFT code, 4 runs (2 atoms): 4 to 11 s each on 16 vCPUs (AMD EPYC).", "HSE06 band edges of a bulk crystal in our DFT code, 2 runs (2 atoms): 6 to 10 s each on 16 vCPUs (AMD EPYC)."]}